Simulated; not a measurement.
{"material": "Ni(001) on TiO₂(101) (rutile structure)", "family": "metal films on oxides and halides", "design": {"metal": "Ni(001)", "substrate": "TiO2(101)"}, "interface": "Ni(001) on TiO₂(101) (rutile structure)", "metal_structure": "fcc", "model": "A clean film on a clean face, at 0 K. It is strained to a common cell with at least six of its atoms to a layer, and never to a smaller one or a multiple of that, even where the two lattices match, so it usually meets the face at many different sites. The work of adhesion is the work to part them, or twice the metal's surface energy if that is less. The contact angle follows from it by the Young–Dupré equation.", "method": "r²SCAN+rVV10 with PAW at 450 eV, in the DFT code. The learned potential PET-MAD searched for the face's reconstruction and the film's placing, and DFT relaxed the lowest that it found, with the ceramic's lower half held and the film's outer layers rigid. There is no dipole correction. Each material's crystal and surface energy, and an insulator's band edges, were calculated once beforehand, and aren't among this design's timed runs.", "check_against_measurements": {"summary": "The work of adhesion was compared with published wetting, mostly read at second hand (Harding 1970, Ogino 1973, Li 1992, Gladkikh 2015, and others). Nearly all is of liquid drops, whose works were divided by 0.78, the median ratio of the liquids' measured tensions to the calculated surface energies. On 46 pairs, changes were 0.73 J/m² off, against 0.84 for predicting none, but changes of substrate alone were no better than predicting none, and Fe, Co and Ni on silica came out about 1 J/m² too low. So the least change is supported only for a change of metal. A single contact angle, fitted to all pairs, does better, at 0.60. Pairs that reacted in the laboratory were left out, though some are allowed here, such as Ti on MgO. The angle was not scored, and the height and the barrier are unchecked. Three pairs that were found later, on Y₂O₃ and BaTiO₃, were missed by 0.4 to 0.6 J/m², and leave those figures nearly as they are. Only 16 of the listed crystals were compared, so the rest are unchecked, as are films of Sb, Bi and compounds.", "properties": {"work of adhesion": {"bar": "missed, with an error in a change of 0.73 J/m² where at most 0.45 was allowed, and 73% of signs right where 80% were needed", "least_change_taken_as_resolved": "0.8 J/m²"}}, "failed": {"a work of adhesion's change between two substrates": "an error in a change of 0.68 J/m², against a bar of 0.45 and 0.60 for predicting no change"}}, "warnings": ["A barrier below about 1 eV may be no barrier at all, since r²SCAN's Fermi level stops near its own conduction edge, which lies up to 0.8 eV below HSE06's.", "The pair was screened for reactions by a potential with no spin, which can miss this metal's.", "There is no Hubbard U, and no spin unless the metal is a magnet, so electrons that pass to the oxide's cations are poorly described."], "work_of_adhesion_J_per_m2": 1.81, "work_to_part_J_per_m2": 1.81, "work_to_part_before_sides_relax_J_per_m2": 2.54, "work_to_part_by_PET_MAD_J_per_m2": 1.38, "given_back_as_sides_relax_J_per_m2": {"film": 0.12, "ceramic": 0.62}, "contact_angle_degrees": 112, "metal_surface_energy_J_per_m2": 2.91, "ceramic_surface_energy_mean_of_both_faces_J_per_m2": 1.44, "first_layer_above_highest_ceramic_atom_angstrom": 1.55, "first_layer_to_nearest_ceramic_atom": {"Ni–O": {"least_angstrom": 1.86, "mean_angstrom": 2.24, "film_atoms": 13, "film_atoms_near_the_least": 9, "near_means_within_angstrom": 0.35}, "Ni–Ti": {"least_angstrom": 2.49, "mean_angstrom": 2.88, "film_atoms": 13, "film_atoms_near_the_least": 4, "near_means_within_angstrom": 0.35}}, "in_the_top_angstrom_of_a_cell_of_the_bare_face": "2 O and 2 Ti", "area_angstrom2": 75.0, "film_principal_strains": [0.0216, -0.0605], "angle_as_laid_between_film_shortest_in_plane_bond_and_face_shortest_repeat_degrees": 30.7, "k_mesh": [5, 2, 1], "electron_barrier_with_HSE06_edges_eV": 0.62, "ceramic_HSE06_gap_on_its_mesh_eV": 3.39, "barrier_range_over_the_middle_atoms_eV": 0.59, "barrier_definition": "The bulk's HSE06 conduction edge, lined up on the electrostatic potential at the slab's middle atoms, less the slab's r²SCAN+rVV10 Fermi level. The range is the span of those atoms' line-ups. That span is between single sites of a thin, relaxed slab, and isn't the mean's error. In 173 test designs the innermost atoms alone moved the mean by at most about 0.25 eV.", "bulk_HSE06_and_r2SCAN_edges_seconds_on_16_CPUs": 7, "structure_relaxed_by_PET_MAD": {"cell_angstrom": [[-5.452, 0.0, 0.0], [0.0, -13.75, 0.0], [0.0, 0.0, 26.904]], "elements": ["O", "O", "O", "O", "O", "O", "Ti", "Ti", "Ti", "Ti", "Ti", "Ti", "O", "O", "O", "O", "O", "O", "O", "O", "O", "O", "O", "O", "Ti", "Ti", "Ti", "Ti", "Ti", "Ti", "O", "O", "O", "O", "O", "O", "O", "O", "O", "O", "O", "O", "Ti", "Ti", "Ti", "Ti", "Ti", "Ti", "O", "O", "O", "O", "O", "O", "O", "O", "O", "O", "O", "O", "Ti", "Ti", "Ti", "Ti", "Ti", "Ti", "O", "O", "O", "O", "O", "O", "Ni", "Ni", "Ni", "Ni", "Ni", "Ni", "Ni", "Ni", "Ni", "Ni", "Ni", "Ni", "Ni", "Ni", "Ni", "Ni", "Ni", "Ni", "Ni", "Ni", "Ni", "Ni", "Ni", "Ni", "Ni", "Ni", "Ni", "Ni", "Ni", "Ni", "Ni", "Ni", "Ni", "Ni", "Ni", "Ni", "Ni", "Ni", "Ni", "Ni", "Ni", "Ni", "Ni", "Ni", "Ni", "Ni", "Ni", "Ni", "Ni", "Ni", "Ni", "Ni"], "positions_angstrom": [[-4.374, -5.907, 5.5], [-4.374, -1.323, 5.5], [-4.374, -10.49, 5.5], [-1.648, -5.552, 5.5], [-1.648, -0.968, 5.5], [-1.648, -10.135, 5.5], [-3.099, -9.409, 6.308], [-3.099, -4.825, 6.308], [-3.099, -0.242, 6.308], [-0.374, -6.633, 6.308], [-0.374, -2.05, 6.308], [-0.374, -11.216, 6.308], [-2.025, -7.781, 6.947], [-2.025, -3.198, 6.947], [-2.025, -12.364, 6.947], [-4.751, -8.261, 6.947], [-4.751, -3.677, 6.947], [-4.751, -12.844, 6.947], [-0.508, -5.957, 7.987], [-0.508, -1.374, 7.987], [-0.508, -10.54, 7.987], [-3.234, -5.501, 7.987], [-3.234, -0.918, 7.987], [-3.234, -10.084, 7.987], [-4.836, -9.01, 8.648], [-4.836, -4.426, 8.648], [-4.836, -13.593, 8.648], [-2.11, -7.032, 8.649], [-2.11, -2.449, 8.649], [-2.11, -11.615, 8.649], [-3.622, -7.772, 9.462], [-3.622, -3.189, 9.462], [-3.622, -12.355, 9.462], [-0.896, -8.27, 9.462], [-0.896, -3.686, 9.462], [-0.896, -12.853, 9.462], [-2.1, -5.973, 10.444], [-2.105, -1.4, 10.474], [-2.104, -10.578, 10.453], [-4.824, -5.466, 10.456], [-4.832, -0.885, 10.469], [-4.827, -10.067, 10.435], [-0.862, -9.274, 11.21], [-0.904, -4.654, 11.218], [-0.893, -0.107, 11.215], [-3.621, -6.752, 11.188], [-3.615, -2.218, 11.242], [-3.594, -11.371, 11.221], [-5.163, -7.833, 11.976], [-5.207, -3.184, 11.966], [-5.238, -12.354, 11.952], [-2.478, -8.255, 11.903], [-2.455, -3.67, 12.001], [-2.487, -12.82, 11.996], [-3.651, -6.006, 12.946], [-3.713, -1.37, 12.952], [-3.774, -10.512, 12.944], [-0.919, -5.513, 12.903], [-0.983, -0.9, 12.994], [-1.048, -10.079, 12.943], [-2.661, -9.046, 13.543], [-2.595, -4.588, 13.666], [-2.645, -13.691, 13.657], [-5.349, -6.949, 13.608], [-5.357, -2.358, 13.649], [-5.384, -11.529, 13.592], [-1.333, -7.861, 14.311], [-1.15, -3.508, 14.563], [-1.393, -12.341, 14.561], [-4.012, -8.136, 14.594], [-3.963, -3.57, 14.307], [-4.096, -12.754, 14.358], [-4.984, -15.413, 16.236], [-2.991, -14.317, 16.239], [-6.312, -13.418, 16.05], [-5.935, -18.544, 15.986], [-3.756, -17.549, 16.11], [-7.13, -16.276, 16.064], [-4.568, -20.65, 16.064], [-7.956, -19.623, 16.203], [-5.458, -23.862, 16.217], [-3.38, -22.879, 16.115], [-6.716, -21.744, 16.136], [-4.202, -25.926, 16.104], [-7.488, -24.916, 15.984], [-6.712, -14.856, 17.899], [-4.627, -13.781, 17.914], [-2.513, -12.721, 17.899], [-7.551, -18.02, 17.881], [-5.456, -17.01, 17.898], [-3.345, -15.95, 17.912], [-6.276, -20.121, 17.852], [-4.199, -19.104, 17.861], [-7.149, -23.356, 17.862], [-5.05, -22.247, 17.909], [-2.924, -21.232, 17.91], [-5.873, -25.462, 17.882], [-3.772, -24.402, 17.877], [-5.034, -15.396, 19.671], [-2.938, -14.338, 19.671], [-6.292, -13.281, 19.671], [-5.873, -18.569, 19.671], [-3.776, -17.511, 19.671], [-7.131, -16.454, 19.671], [-4.615, -20.684, 19.671], [-7.97, -19.627, 19.671], [-5.454, -23.858, 19.671], [-3.357, -22.8, 19.671], [-6.712, -21.742, 19.671], [-4.196, -25.973, 19.671], [-7.55, -24.915, 19.671], [-6.712, -14.867, 21.404], [-4.615, -13.809, 21.404], [-2.518, -12.752, 21.404], [-7.55, -18.04, 21.404], [-5.454, -16.982, 21.404], [-3.357, -15.925, 21.404], [-6.292, -20.156, 21.404], [-4.196, -19.098, 21.404], [-7.131, -23.329, 21.404], [-5.034, -22.271, 21.404], [-2.938, -21.213, 21.404], [-5.873, -25.444, 21.404], [-3.776, -24.386, 21.404]]}, "structure_relaxed_by_DFT": {"cell_angstrom": [[-5.452, 0.0, 0.0], [0.0, -13.75, 0.0], [0.0, 0.0, 26.904]], "elements": ["O", "O", "O", "O", "O", "O", "Ti", "Ti", "Ti", "Ti", "Ti", "Ti", "O", "O", "O", "O", "O", "O", "O", "O", "O", "O", "O", "O", "Ti", "Ti", "Ti", "Ti", "Ti", "Ti", "O", "O", "O", "O", "O", "O", "O", "O", "O", "O", "O", "O", "Ti", "Ti", "Ti", "Ti", "Ti", "Ti", "O", "O", "O", "O", "O", "O", "O", "O", "O", "O", "O", "O", "Ti", "Ti", "Ti", "Ti", "Ti", "Ti", "O", "O", "O", "O", "O", "O", "Ni", "Ni", "Ni", "Ni", "Ni", "Ni", "Ni", "Ni", "Ni", "Ni", "Ni", "Ni", "Ni", "Ni", "Ni", "Ni", "Ni", "Ni", "Ni", "Ni", "Ni", "Ni", "Ni", "Ni", "Ni", "Ni", "Ni", "Ni", "Ni", "Ni", "Ni", "Ni", "Ni", "Ni", "Ni", "Ni", "Ni", "Ni", "Ni", "Ni", "Ni", "Ni", "Ni", "Ni", "Ni", "Ni", "Ni", "Ni", "Ni", "Ni", "Ni", "Ni"], "positions_angstrom": [[-4.374, -5.907, 5.5], [-4.374, -1.323, 5.5], [-4.374, -10.49, 5.5], [-1.648, -5.552, 5.5], [-1.648, -0.968, 5.5], [-1.648, -10.135, 5.5], [-3.099, -9.409, 6.308], [-3.099, -4.825, 6.308], [-3.099, -0.242, 6.308], [-0.374, -6.633, 6.308], [-0.374, -2.05, 6.308], [-0.374, -11.216, 6.308], [-2.025, -7.781, 6.947], [-2.025, -3.198, 6.947], [-2.025, -12.364, 6.947], [-4.751, -8.261, 6.947], [-4.751, -3.677, 6.947], [-4.751, -12.844, 6.947], [-0.508, -5.957, 7.987], [-0.508, -1.374, 7.987], [-0.508, -10.54, 7.987], [-3.234, -5.501, 7.987], [-3.234, -0.918, 7.987], [-3.234, -10.084, 7.987], [-4.836, -9.01, 8.648], [-4.836, -4.426, 8.648], [-4.836, -13.593, 8.648], [-2.11, -7.032, 8.649], [-2.11, -2.449, 8.649], [-2.11, -11.615, 8.649], [-3.622, -7.772, 9.462], [-3.622, -3.189, 9.462], [-3.622, -12.355, 9.462], [-0.896, -8.27, 9.462], [-0.896, -3.686, 9.462], [-0.896, -12.853, 9.462], [-2.092, -5.971, 10.397], [-2.101, -1.407, 10.447], [-2.094, -10.587, 10.42], [-4.816, -5.458, 10.424], [-4.829, -0.883, 10.444], [-4.817, -10.066, 10.392], [-0.86, -9.295, 11.181], [-0.864, -4.58, 11.241], [-0.953, -0.138, 11.22], [-3.588, -6.725, 11.163], [-3.702, -2.224, 11.256], [-3.586, -11.412, 11.238], [-5.158, -7.848, 11.932], [-5.214, -3.173, 11.951], [-5.231, -12.346, 11.908], [-2.471, -8.25, 11.864], [-2.465, -3.677, 11.969], [-2.48, -12.826, 11.983], [-3.655, -6.018, 12.93], [-3.7, -1.357, 12.95], [-3.787, -10.486, 12.907], [-0.924, -5.538, 12.862], [-0.97, -0.905, 12.985], [-1.061, -10.074, 12.921], [-2.663, -9.023, 13.507], [-2.577, -4.593, 13.621], [-2.632, -13.72, 13.722], [-5.349, -6.985, 13.544], [-5.31, -2.271, 13.822], [-5.396, -11.532, 13.55], [-1.354, -7.839, 14.281], [-1.152, -3.53, 14.494], [-1.389, -12.327, 14.508], [-4.032, -8.137, 14.548], [-3.968, -3.607, 14.248], [-4.09, -12.708, 14.295], [-4.991, -15.403, 16.211], [-2.984, -14.334, 16.234], [-6.303, -13.42, 16.023], [-5.922, -18.571, 15.95], [-3.766, -17.527, 16.086], [-7.146, -16.286, 16.025], [-4.584, -20.648, 16.054], [-7.971, -19.623, 16.226], [-5.456, -23.862, 16.236], [-3.367, -22.901, 16.095], [-6.724, -21.754, 16.13], [-4.202, -25.944, 16.087], [-7.507, -24.904, 15.98], [-6.712, -14.865, 17.893], [-4.629, -13.783, 17.899], [-2.521, -12.73, 17.882], [-7.552, -18.013, 17.853], [-5.451, -17.012, 17.878], [-3.349, -15.957, 17.902], [-6.286, -20.129, 17.846], [-4.203, -19.105, 17.855], [-7.141, -23.355, 17.866], [-5.05, -22.246, 17.894], [-2.929, -21.243, 17.895], [-5.874, -25.475, 17.86], [-3.773, -24.404, 17.878], [-5.036, -15.399, 19.674], [-2.939, -14.341, 19.674], [-6.294, -13.283, 19.674], [-5.875, -18.572, 19.674], [-3.778, -17.514, 19.674], [-7.133, -16.456, 19.674], [-4.617, -20.687, 19.674], [-7.972, -19.63, 19.674], [-5.455, -23.86, 19.674], [-3.359, -22.803, 19.674], [-6.713, -21.745, 19.674], [-4.197, -25.976, 19.674], [-7.552, -24.918, 19.674], [-6.714, -14.87, 21.407], [-4.617, -13.812, 21.407], [-2.52, -12.754, 21.407], [-7.552, -18.043, 21.407], [-5.455, -16.985, 21.407], [-3.359, -15.928, 21.407], [-6.294, -20.158, 21.407], [-4.197, -19.101, 21.407], [-7.133, -23.332, 21.407], [-5.036, -22.274, 21.407], [-2.939, -21.216, 21.407], [-5.875, -25.447, 21.407], [-3.778, -24.389, 21.407]]}, "run_times": ["search of a film's placings with PET-MAD (124 atoms): 118 s on 16 vCPUs (AMD EPYC).", "r²SCAN+rVV10 relaxation of a slab (124 atoms): 774 s on 60 vCPUs (AMD EPYC).", "r²SCAN+rVV10 relaxation of a slab, 4 runs (52 to 72 atoms): 59 to 840 s each on 16 vCPUs (AMD EPYC).", "r²SCAN+rVV10 levels of a slab (124 atoms): 135 s on 60 vCPUs (AMD EPYC)."]}